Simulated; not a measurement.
{"formula": "Ba7Sr2Ag2", "space_group": "Cm", "property": "relaxed structure and formation energy", "method": {"name": "r²SCAN", "program": "dft", "known_error": "On alloys and other crystals with few anions or none in our tests, it missed measured formation enthalpies by 0.05 eV per atom and volumes by 1.5% on average. Its competing phases and elements may have used any of our builds. Put on one zero, their energies agreed within 0.13 meV per atom in nine of ten, but about one magnetic run in fifty ended in another state."}, "notes": ["A learned potential took the relaxation's first steps, and DFT finished it. No distortion of lower symmetry was looked for, except any that an order of spins or orbitals brings, so the crystal may be unstable against one.", "The hull is built from a list of measured and predicted phases of these elements, in the same method. Most of those were relaxed by a learned potential and then loosely by DFT, which in a few left the potential's cell as it was.", "In our tests the cohesive energies of 22 transition metals missed by 0.4 eV per atom on average, and a compound carries its elements' errors in proportion.", "The states at the Fermi level are averaged over about 0.1 eV.", "A label such as Ba1 counts that element's sites, in the structure's order.", "The formation energy is relative to bcc Ba, fcc Sr (ferromagnetic in r²SCAN, unlike the real metal; the moments lower that metal by about 8 meV per Sr atom) and fcc Ag.", "Our list of phases has no other structure of this formula, so none was compared."], "caution": "Some of these results are doubtful; see the notes after them.", "structure": {"cell": {"a": 24.793, "b": 4.43, "c": 12.212, "beta": 115.8}, "sites": [["Ba", "2a", 0, 0, 0], ["Ba", "2a", 0.0119, 0, 0.6553], ["Ba", "2a", 0.179, 0, 0.0313], ["Ba", "2a", 0.3406, 0, 0.6386], ["Ba", "2a", 0.4942, 0, 0.3298], ["Ba", "2a", 0.6625, 0, 0.3451], ["Ba", "2a", 0.6856, 0, 0.7125], ["Sr", "2a", 0.3419, 0, 0.0046], ["Sr", "2a", 0.8348, 0, 0.3121], ["Ag", "2a", 0.1049, 0, 0.4887], ["Ag", "2a", 0.5695, 0, 0.8831]], "relaxed_in": "r²SCAN", "before_relaxation": {"source": "a calculated one from the Alexandria database", "space_group": "Imm2", "cell": {"a": 4.483, "b": 21.907, "c": 12.102}, "sites": [["Ba", "2a", 0, 0, 0], ["Ba", "4d", 0, 0.1595, 0.4524], ["Ba", "4d", 0, 0.3246, 0.6407], ["Ba", "4d", 0, 0.3445, 0.2785], ["Sr", "2a", 0, 0, 0.6375], ["Sr", "2b", 0, 0.5, 0.8247], ["Ag", "4d", 0, 0.2258, 0.946]]}}, "values": {"formation_energy_eV_per_atom": -0.087, "energy_above_hull_meV_per_atom": 29, "cohesive_energy_eV_per_atom": 2.23, "band_gap_eV": 0.0, "states_at_fermi_level_per_eV_per_atom": 0.66, "unenhanced_sommerfeld_coefficient_mJ_per_K2_per_mol_of_atoms": 1.55, "density_g_per_cm3": 3.72, "volume_Å3_per_atom": 54.89, "magnetic_order": "antiferromagnetic", "kind_of_order_is_decided_in_this_method": false, "net_moment_μB_per_formula_unit": 0.0, "dimensions_of_bonding": 3, "is_polar": true, "nearest_neighbours_Å": {"Ba–Ag": 3.35, "Ba–Ba": 4.1, "Ba–Sr": 4.12, "Sr–Sr": 4.43}, "neighbours": {"Ba1": "2 Ag at 3.47 Å (79° apart), 10 Ba at 4.29 to 4.98 Å and 2 Sr at 4.52 Å", "Ba2": "3 Ag (2 at 3.35 and 1 at 3.68 Å), 10 Ba at 4.35 to 4.71 Å and 1 Sr at 4.56 Å", "Ba3": "2 Ag at 3.36 Å (83° apart), 3 Sr (1 at 4.19 and 2 at 4.48 Å) and 8 Ba at 4.29 to 4.66 Å", "Ba4": "10 Ba at 4.43 to 4.98 Å and 3 Sr (1 at 4.46 and 2 at 4.51 Å)", "Ba5": "2 Ag at 3.40 Å (81° apart), 5 Ba (1 at 4.10, 2 at 4.40 and 2 at 4.43 Å) and 3 Sr (1 at 4.12 and 2 at 4.45 Å)", "Ba6": "2 Ag at 3.49 Å (79° apart), 10 Ba at 4.10 to 4.91 Å and 1 Sr at 4.46 Å", "Ba7": "3 Ag (2 at 3.41 and 1 at 4.22 Å, the nearest two 81° apart), 9 Ba at 4.27 to 4.85 Å and 2 Sr at 4.54 Å", "Sr1": "7 Ba at 4.12 to 4.54 Å and 4 Sr at 4.43 Å", "Sr2": "4 Sr at 4.43 Å and 8 Ba at 4.45 to 4.56 Å [anticuboctahedron]", "Ag1": "7 Ba at 3.40 to 3.68 Å", "Ag2": "7 Ba (6 at 3.35 to 3.47 and 1 at 4.22 Å)"}, "lowest_mixture_of_other_formulas": [{"formula": "Ba13Sr2", "space_group": "P-1", "share_of_atoms": 0.636, "formation_energy_eV_per_atom": -0.022, "structure_is_from": "Alexandria"}, {"formula": "SrAg", "space_group": "Pnma", "share_of_atoms": 0.194, "formation_energy_eV_per_atom": -0.29, "structure_is_from": "the Materials Project"}, {"formula": "BaAg", "space_group": "Pnma", "share_of_atoms": 0.17, "formation_energy_eV_per_atom": -0.267, "structure_is_from": "the Materials Project"}], "energy_above_that_mixture_meV_per_atom": 29}, "notes_on_the_results": {"notes": ["The crystal's relaxation began in space group Imm2 with 11 atoms in the primitive cell, and didn't keep that symmetry.", "The magnetic order is undecided, since the lowest states are too close to rank with confidence. DFT often gives a metal weak moments that the real one lacks, so this one's may not be real.", "Against the structure on which the magnetic orders were first compared, the lowest one's relaxation strains the crystal by up to 3.3% and shifts atoms by up to 0.43 Å.", "Relaxed from the crystal's structure, a start with parallel spins ends as low or lower, so the magnetic order is in doubt."]}, "run_times": {"relaxation_and_ground_state": ["The learned potential PET-MAD, first guess at the structure, which DFT may not use (11 atoms): 11 s on 4 vCPUs (AMD EPYC).", "r²SCAN single point, 4 runs (11 atoms): from 21 s (64 k-points, light settings) to 1.9 min (64 k-points, spin-polarised, light settings) on 4 vCPUs (AMD EPYC), summing to 4.9 min.", "r²SCAN single point, 14 runs (spin-polarised): from 31 s (11 atoms, 96 k-points, light settings) to 9.5 min (22 atoms, 48 k-points, light settings) on 16 vCPUs (AMD EPYC), summing to 42 min.", "r²SCAN relaxation, 8 runs (spin-polarised): from 69 s (11 atoms, 160 k-points, 2 steps) to 21 min (22 atoms, 45 k-points, 11 steps) on 16 vCPUs, summing to 60 min.", "r²SCAN single point with band energies (22 atoms, 90 k-points, bands at 76 k-points, spin-polarised): 10 min on 16 vCPUs (AMD EPYC).", "Together these used 30 vCPU-hours."]}}